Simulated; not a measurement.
{"property": "formation energy and charge levels of a defect in a 2D semiconductor or insulator", "host": "monolayer HfSe₂ (1T)", "formula": "HfSe2", "defect": "Ti on a site of Se", "symbol": "Ti_Se", "series": ["Atoms on a site of Se, in monolayer HfSe₂, with what is put in changing", "Monolayers with Ti on the site of an anion, with the host changing"], "method": "Plane-wave PAW DFT in our DFT code, on a free-standing monolayer that repeats only in its plane, with no symmetry and no vibrations. r²SCAN+rVV10 made 110 rough relaxations in a cell of 36 sites at one k-point, from different sites, remade bonds, random moves and net spins, and from the lowest neutral shapes among 120 relaxations in a learned potential. The search had no starts from the learned potential PET-MAD. In 3,051 other cases its starts gave a neutral form over 0.1 eV (4% of a typical gap) below the other first starts' in 1.0%, and such a form of another defect in 2.4%. That test covered only neutral states. r²SCAN+rVV10 relaxed the lowest few at each charge in the main cell of 108 sites at Γ, and HSE06, which has no dispersion here, relaxed the lowest few of those, and each charge's shape at the next. r²SCAN+rVV10 also tried HSE06's lowest. rev-vdW-DF2 relaxed only r²SCAN+rVV10's lowest, or failing that HSE06's. Each of these three functionals has its own lattice, which is held. Forces were brought under 0.025 eV/Å. The charges from −2 to +2 were tried. The screened hybrid is a single point on HSE06's structure. It is r²SCAN with a share of exact exchange that follows the sheet's calculated screening, from 8% at short range to 100% at long range. Spin–orbit coupling is only in the values that name it, which are single points with any moment along the normal. Each listed charge's lowest state in the main cell was tested by our DFT code's search for lower electronic states. A charged cell is corrected to a lone defect by our own form of the dielectric-slab correction (after Komsa and others, Phys. Rev. X 4, 031044), with r²SCAN+rVV10's static polarisabilities and the far atoms' potentials.", "lab_check_and_known_error": "This kind missed its lab check for levels, sites and ionisation energies, and passed it for the type of doping. The levels were measured by tunnelling in Mo and W dichalcogenides on substrates, while these sheets are free, and are themselves uncertain by 0.1 to 0.35 eV. With spin–orbit shifts added, HSE06's one-electron levels missed 21 measured depths by 0.30 eV on average (14% of the gap, against a mark of 10%), mostly by being shallower, and ordered 87% of clearly different pairs rightly. Its charge transition levels missed 12 by 0.29 eV (15%), the screened hybrid's by 0.27 (14%), and both ordered only 55% rightly. HSE06 had the measured type of doping in 24 of 26 cases, and the site, shape or spin in 10 of 14, some of them measured on thicker crystals, and two hosts' ionisation energies missed by 3% on average. Before doubtful measurements were set aside those were 25 of 29, 10 of 15 and, for three hosts, 6%. No formation energy was checked against a measurement. In r²SCAN+rVV10, and mostly in Mo and W dichalcogenides, a cell about twice as large moved formation energies and levels by 0.02 eV on average (under 1% of the mean energy or gap), though a shallow carrier's can move by 0.2. In that functional VASP repeated 49 formation energies to 0.02 eV on average (0.7% of their mean size), and 99 levels to under 0.01 eV (0.3% of the gap). In 59 cases from across this kind, a search with three times the starts found an HSE06 state that was over 0.1 eV lower (4% of a typical gap) at 10 of 195 charges, by up to 0.85 eV, though at none in a Mo or W dichalcogenide.", "definitions": "A defect counts as named while its guests stay near their sites and no other atom leaves its own by most of a bond. Other defects of the same atoms, such as swaps, weren't searched in full. Charge transition levels are thermodynamic, between the lowest shapes and spins found at each charge, and include the weakly screened energy of charging a sheet in vacuum. Of the band gaps, only the screened hybrid's and G₀W₀'s have that energy too, so a level just beyond another method's edge (a negative depth) can be inside a free sheet's gap. The screened hybrid's depths can be a few tenths of an eV too large, as its gap is mostly wider than G₀W₀'s and lacks spin–orbit coupling. A substrate or a dielectric would narrow the gap, and make donors and acceptors shallower. A carrier spreads over the cell if its mean weight on the outer half of the atoms is over 60% of that on all. A charge that is only such a carrier isn't counted, and a method that doesn't hold a charge has no value for its levels. A defect that is positive at mid-gap acts as a donor, and one that is negative as an acceptor, while a neutral one may still be a deep trap. There two charges are given where a level lies within 0.1 eV, and a neutral defect's spread carrier counts as given up. The screening length is 2π times the in-plane polarisability. One-electron levels are Kohn–Sham eigenvalues above that method's valence band, aligned by the far atoms with no charge correction. They're among the ten bands on either side of the last filled one, less those that spread over the cell. Without spin or spin–orbit coupling each holds two electrons. HSE06's solid reservoirs have r²SCAN+rVV10's cells, which are scaled to its own minimum unless they hold layers, chains or molecules. In a limit that is rich in one of the host's elements, the monolayer sets the other's, and no further compound is considered. A method in which the monolayer is unstable against its elements has no such limits. Heights count from the bent sheet, and nearest atoms are in Å from the defect's middle, with z along the normal. Moments are Hirshfeld's. A small v is a vacancy.", "notes": ["Ti_Se(0) has another spin within 0.05 eV in HSE06, so its spin is undecided.", "Ti_Se(-1) has opposed moments in HSE06, which favours them, so it may be a broken-symmetry stand-in for the true spin state.", "At the charge -2, r²SCAN+rVV10 didn't hold a further electron at the defect.", "The charge +3 wasn't tried, and may be stable too."], "host_values": {"lattice_constants_Å": {"HSE06": [3.771], "r²SCAN+rVV10": [3.755], "rev-vdW-DF2": [3.75]}, "bonds_in_HSE06_Å": {"Hf–Se": [2.68]}, "band_gap_eV": {"HSE06": 1.36, "screened hybrid": 2.06, "r²SCAN+rVV10": 0.95, "rev-vdW-DF2": 0.57, "r²SCAN+rVV10 with spin–orbit coupling": 0.78, "G₀W₀ from r²SCAN, on HSE06's structure": 2.03}, "valence_band_from_the_vacuum_eV": {"HSE06": -6.14, "screened hybrid": -6.49, "r²SCAN+rVV10": -5.9, "rev-vdW-DF2": -5.69, "r²SCAN+rVV10 with spin–orbit coupling": -5.71}, "static_screening_length_in_r²SCAN+rVV10_Å": 133.8, "formation_energy_eV_per_formula_unit": {"HSE06": -4.65, "r²SCAN+rVV10": -4.4, "rev-vdW-DF2": -3.82}}, "formation_energy_when_neutral_eV": {"caution": "Some of these results are doubtful; see the notes after them.", "from hcp Ti and solid Se (P3_121)": {"HSE06": 4.4, "r²SCAN+rVV10": 4.55, "rev-vdW-DF2": 4.24}, "on the two limits": "They are lower bounds, since a guest's own compounds with the host's elements may form first, which can raise them by several eV.", "Hf-rich, with Ti from hcp Ti": {"HSE06": 2.07, "r²SCAN+rVV10": 2.35, "rev-vdW-DF2": 2.33}, "Se-rich, with Ti from hcp Ti": {"HSE06": 4.4, "r²SCAN+rVV10": 4.55, "rev-vdW-DF2": 4.24}, "notes_on_the_results": {"caution": ["A carrier spreads over the cell, so this value depends on the cell's size. In r²SCAN+rVV10 it moves by +0.17 eV from Γ to the zone's boundary."]}}, "charge_with_the_Fermi_level_at_mid_gap": {"HSE06": "+1", "screened hybrid": "+1", "r²SCAN+rVV10": "+1", "rev-vdW-DF2": "+1 or 0"}, "charges_stable_within_the_gap": {"HSE06": [2, 1, 0], "screened hybrid": [2, 1, 0, -1]}, "charge_transition_levels": [{"transition": "(+2/+1)", "from_the_vacuum_eV": {"HSE06": -5.56, "screened hybrid": -5.69, "r²SCAN+rVV10": -5.73, "rev-vdW-DF2": -5.75, "r²SCAN+rVV10 with spin–orbit coupling": -5.72}, "above_the_valence_band_eV": {"HSE06": 0.58, "screened hybrid": 0.8, "r²SCAN+rVV10": 0.17, "rev-vdW-DF2": -0.05, "r²SCAN+rVV10 with spin–orbit coupling": 0.0}, "below_the_conduction_band_eV": {"HSE06": 0.78, "screened hybrid": 1.26, "r²SCAN+rVV10": 0.78, "rev-vdW-DF2": 0.62, "r²SCAN+rVV10 with spin–orbit coupling": 0.79}}, {"transition": "(+1/0)", "caution": "Some of these results are doubtful; see the notes after them.", "from_the_vacuum_eV": {"HSE06": -5.0, "screened hybrid": -5.01, "r²SCAN+rVV10": -5.14, "rev-vdW-DF2": -5.34, "r²SCAN+rVV10 with spin–orbit coupling": -5.12}, "above_the_valence_band_eV": {"HSE06": 1.14, "screened hybrid": 1.48, "r²SCAN+rVV10": 0.76, "rev-vdW-DF2": 0.35, "r²SCAN+rVV10 with spin–orbit coupling": 0.59}, "below_the_conduction_band_eV": {"HSE06": 0.22, "screened hybrid": 0.57, "r²SCAN+rVV10": 0.19, "rev-vdW-DF2": 0.22, "r²SCAN+rVV10 with spin–orbit coupling": 0.19}, "notes_on_the_results": {"caution": ["A carrier spreads over the cell, so this is a shallow, band-like level whose depth is mostly set by the cell's size, above all in the screened hybrid. In r²SCAN+rVV10 it moves by -0.01 eV from Γ to the zone's boundary."]}}, {"transition": "(0/-1)", "caution": "Some of these results are doubtful; see the notes after them.", "from_the_vacuum_eV": {"HSE06": -4.68, "screened hybrid": -4.7, "rev-vdW-DF2": -5.02}, "above_the_valence_band_eV": {"HSE06": 1.45, "screened hybrid": 1.79, "rev-vdW-DF2": 0.68}, "below_the_conduction_band_eV": {"HSE06": -0.09, "screened hybrid": 0.27, "rev-vdW-DF2": -0.11}, "notes_on_the_results": {"caution": ["A carrier spreads over the cell at one of the two charges, so this value depends on the cell's size."]}}], "agreement_of_the_methods": "HSE06, r²SCAN+rVV10 and rev-vdW-DF2 agree on the sign of the formation energy from the elements, and span 0.31 eV, or 7% of the largest. HSE06, screened hybrid, r²SCAN+rVV10 and rev-vdW-DF2 agree on its charge at mid-gap, though a level lies close to there. From the vacuum, the 4 functionals' (+2/+1) levels span 0.19 eV, or 14% of HSE06's gap. From the vacuum, the 4 functionals' (+1/0) levels span 0.34 eV, or 25% of HSE06's gap. From the vacuum, the 3 functionals' (0/-1) levels span 0.34 eV, or 25% of HSE06's gap.", "states": [{"charge": 2, "method": "HSE06", "net_spin_μB": 2, "structure": "One Ti lies 0.63 Å beyond the sheet's outer plane of atoms, bridging two atoms, with 2 Se at 2.59 Å and 3 Hf at 3.14 (×2) and 3.74 Å. A site of Se is empty, and around it Hf–Hf is 3.85 and 3.94 (×2) Å, against 3.77 Å in the perfect sheet. The sheet bends by 0.3 Å across the cell.", "largest_moments_μB": ["Ti 1.80", "Hf 0.06", "Hf 0.06", "Hf -0.06"], "Bader_charges_e": ["Ti +0.83"], "one_electron_levels_in_the_gap_eV": {"HSE06": ["0.02: up, filled, 49% on Se, 26% on Hf, 25% on Ti", "0.29: down, filled, 41% on Hf, 33% on Se, 25% on Ti"], "r²SCAN+rVV10 with spin–orbit coupling": ["0.01: filled"]}, "charge_correction_eV": 1.93, "nearest_atoms": ["Ti 0.61 -0.35 1.93", "Se 1.21 -2.80 1.32", "Se 3.03 0.35 1.32", "Hf -2.65 1.53 -0.37", "Hf 1.29 1.47 -0.53", "Hf -0.63 -1.86 -0.53", "Se 1.21 3.43 1.30", "Se -2.37 -2.76 1.30", "Se -2.44 3.50 1.37", "Se -4.25 0.37 1.37", "Hf 3.20 -1.85 -0.31", "Se 1.34 -0.77 -1.95", "Se -0.67 2.55 -1.84", "Se -2.55 -0.69 -1.84"], "next_states_found": [{"higher_by_eV": {"HSE06": 0.01}, "net_spin_μB": 2, "structure": "One Ti lies 0.54 Å outwards and 1.25 Å sideways from a site of Se, with 2 Se at 2.62 Å and 3 Hf at 3.12 (×2) and 3.82 Å. From it, that site's other neighbours are 1 Hf at 4.10 Å. The sheet bends by 0.4 Å across the cell."}, {"higher_by_eV": {"HSE06": 0.15}, "net_spin_μB": 2, "structure": "One Ti lies 1.35 Å sideways from a site of Se, with 3 Se at 2.59 (×2) and 3.01 Å and 4 Hf at 2.96 (×2), 3.41 and 3.87 Å. The sheet bends by 0.2 Å across the cell."}]}, {"charge": 1, "method": "HSE06", "net_spin_μB": 3, "structure": "One Ti lies 0.44 Å outwards and 1.18 Å sideways from a site of Se, with 2 Se at 2.67 Å and 4 Hf at 2.96 (×2), 3.76 and 3.90 Å. The sheet bends by 0.3 Å across the cell.", "largest_moments_μB": ["Ti 2.12", "Hf 0.20", "Hf 0.20", "Se 0.05", "Se 0.05"], "Bader_charges_e": ["Ti +0.62"], "one_electron_levels_in_the_gap_eV": {"HSE06": ["0.03: up, filled, 53% on Se, 34% on Ti, 13% on Hf", "0.25: up, filled, 62% on Ti, 27% on Se, 11% on Hf", "0.36: up, filled, 53% on Ti, 25% on Se, 22% on Hf", "0.32: down, filled, 43% on Hf, 34% on Se, 23% on Ti"], "r²SCAN+rVV10 with spin–orbit coupling": ["0.09 (×2): filled", "0.31: filled"]}, "charge_correction_eV": 0.51, "nearest_atoms": ["Ti -0.51 -0.30 1.72", "Se -1.29 -2.81 1.29", "Se -3.08 0.29 1.29", "Hf 2.40 1.39 -0.25", "Hf 0.51 -1.86 -0.57", "Hf -1.36 1.38 -0.57", "Se 2.25 -2.83 1.27", "Se -1.33 3.37 1.27", "Se 2.31 3.45 1.41", "Se 4.14 0.28 1.41", "Hf -3.26 -1.88 -0.31", "Se -1.47 -0.84 -2.04", "Se 2.48 -0.75 -1.86", "Se 0.59 2.53 -1.86"], "next_states_found": [{"higher_by_eV": {"HSE06": 0.26}, "net_spin_μB": 1, "structure": "One Ti lies 0.60 Å beyond the sheet's outer plane of atoms, bridging two atoms, with 2 Se at 2.58 Å and 3 Hf at 3.12 (×2) and 3.70 Å. A site of Se is empty, and around it Hf–Hf is 3.85 and 3.95 (×2) Å, against 3.77 Å in the perfect sheet. The sheet bends by 0.3 Å across the cell. Its moments are opposed (a broken-symmetry state), so this isn't a true gap between multiplets."}, {"higher_by_eV": {"HSE06": 0.34}, "net_spin_μB": 3, "structure": "One Ti lies 1.45 Å from the sheet's middle plane, in a hollow, with 3 Se at 2.60 (×2) and 2.79 Å and 3 Hf at 2.91 (×2) and 3.27 Å. A site of Se is empty, and around it Hf–Hf is 4.08 (×2) and 4.56 Å, against 3.77 Å in the perfect sheet. The sheet bends by 0.2 Å across the cell."}]}, {"charge": 0, "method": "HSE06", "net_spin_μB": 2, "structure": "One Ti lies 0.45 Å outwards and 1.22 Å sideways from a site of Se, with 2 Se at 2.66 Å and 4 Hf at 2.94 (×2), 3.70 and 3.94 Å. The sheet bends by 0.3 Å across the cell.", "largest_moments_μB": ["Ti 2.07", "Hf 0.16", "Hf 0.16"], "Bader_charges_e": ["Ti +0.60"], "electrons_spread_over_the_cell": 1, "one_electron_levels_in_the_gap_eV": {"HSE06": ["0.25: up, filled, 58% on Ti, 29% on Se, 14% on Hf", "0.36: up, filled, 54% on Ti, 25% on Se, 21% on Hf", "0.27: down, filled, 44% on Hf, 33% on Se, 23% on Ti"], "r²SCAN+rVV10 with spin–orbit coupling": ["0.04: filled", "0.08: filled", "0.30: filled"]}, "nearest_atoms": ["Ti 0.53 -0.31 1.74", "Se 1.27 -2.82 1.33", "Se 3.08 0.31 1.33", "Hf -2.41 1.39 -0.25", "Hf -0.51 -1.84 -0.53", "Hf 1.34 1.37 -0.53", "Se 1.31 3.38 1.30", "Se -2.27 -2.82 1.30", "Se -2.33 3.46 1.42", "Se -4.15 0.29 1.42", "Hf 3.21 -1.85 -0.28", "Se 1.46 -0.84 -2.04", "Se -2.49 -0.75 -1.84", "Se -0.60 2.53 -1.84"], "next_states_found": [{"higher_by_eV": {"HSE06": 0.01}, "net_spin_μB": 4, "structure": "One Ti lies 0.43 Å outwards and 1.16 Å sideways from a site of Se, with 2 Se at 2.68 Å and 4 Hf at 2.95 (×2), 3.76 and 3.85 Å. The sheet bends by 0.3 Å across the cell."}, {"higher_by_eV": {"HSE06": 0.42}, "net_spin_μB": 6, "structure": "One Ti lies 1.44 Å from the sheet's middle plane, with 3 Se at 2.58 (×2) and 2.76 Å and 3 Hf at 2.92 (×2) and 3.25 Å. A site of Se is empty, and around it Hf–Hf is 4.09 (×2) and 4.58 Å, against 3.77 Å in the perfect sheet. The sheet bends by 0.2 Å across the cell."}]}, {"charge": -1, "method": "HSE06", "net_spin_μB": 1, "structure": "One Ti lies 0.46 Å outwards and 1.31 Å sideways from a site of Se, with 2 Se at 2.62 Å and 4 Hf at 2.87 (×2), 3.54 and 4.00 Å. The sheet bends by 0.3 Å across the cell.", "largest_moments_μB": ["Ti 1.84", "Hf -0.07", "Hf -0.05", "Hf -0.05"], "Bader_charges_e": ["Ti +0.58"], "one_electron_levels_in_the_gap_eV": {"HSE06": ["0.19: up, filled, 48% on Ti, 35% on Se, 18% on Hf", "0.45: up, filled, 42% on Ti, 30% on Hf, 28% on Se", "0.09: down, filled, 43% on Hf, 35% on Se, 22% on Ti", "0.95: down, filled, 56% on Hf, 34% on Se, 10% on Ti", "1.20: down, filled, 61% on Hf, 37% on Se"]}, "charge_correction_eV": 0.34, "nearest_atoms": ["Ti 0.57 -0.33 1.76", "Se 1.23 -2.84 1.37", "Se 3.07 0.36 1.37", "Hf -2.43 1.41 -0.23", "Hf -0.48 -1.74 -0.50", "Hf 1.27 1.29 -0.50", "Hf 3.09 -1.78 -0.25", "Se 1.27 3.38 1.32", "Se -2.29 -2.79 1.32", "Se -4.19 0.32 1.43", "Se -2.37 3.48 1.43", "Se 1.44 -0.83 -2.13", "Se -0.64 2.55 -1.83", "Se -2.53 -0.73 -1.83"]}], "lowest_neutral_shapes_of_the_search": [{"method": "r²SCAN+rVV10, roughly, in the small cell", "above_the_lowest_eV": 0.0, "net_spin_μB": 2, "structure": "One Ti lies 0.50 Å outwards and 1.38 Å sideways from a site of Se, with 2 Se at 2.61 Å and 3 Hf at 2.83 (×2) and 3.51 Å. From it, that site's other neighbours are 1 Hf at 4.16 Å."}, {"method": "r²SCAN+rVV10, roughly, in the small cell", "above_the_lowest_eV": 0.13, "net_spin_μB": 4, "structure": "One Ti lies 0.40 Å outwards and 1.26 Å sideways from a site of Se, with 2 Se at 2.63 and 2.65 Å and 4 Hf at 2.91 (×2), 3.63 and 3.90 Å."}, {"method": "r²SCAN+rVV10, roughly, in the small cell", "above_the_lowest_eV": 0.28, "net_spin_μB": 4, "structure": "One Ti lies 0.16 Å inwards and 1.38 Å sideways from a site of Se, with 3 Se at 2.60, 2.62 and 2.83 Å and 4 Hf at 2.79 (×2), 3.26 and 3.62 Å."}, {"method": "r²SCAN+rVV10, roughly, in the small cell", "above_the_lowest_eV": 0.3, "net_spin_μB": 2, "structure": "One Ti lies 1.41 Å from the sheet's middle plane, in a hollow, with 3 Se at 2.51 (×2) and 2.70 Å and 3 Hf at 2.86, 2.88 and 3.11 Å. A site of Se is empty, and around it Hf–Hf is 4.00 (×2) and 4.49 Å, against 3.75 Å in the perfect sheet."}], "run_times": ["r²SCAN+rVV10 single point in our DFT code (36 atoms): 17 s on 4 vCPUs (AMD EPYC).", "r²SCAN+rVV10 rough relaxations of the search, up to eight in turn, in our DFT code, 24 runs (36 atoms): 83 to 4,828 s each on 4 vCPUs (AMD EPYC 9755).", "relaxations with a learned potential, and not DFT (36 atoms): 2 s on one shared H100.", "r²SCAN+rVV10 single point in our DFT code, 5 runs (108 atoms): 53 to 453 s each on 16 vCPUs (AMD EPYC, AMD EPYC 9755).", "r²SCAN+rVV10 relaxation in our DFT code, 22 runs (108 atoms): 468 to 1,237 s each on 16 vCPUs (AMD EPYC 9755, Intel Xeon 6975P-C).", "HSE06 single point in our DFT code (108 atoms): 14 s on one H200.", "HSE06 relaxation in our DFT code, 19 runs (108 atoms): 24 to 63 s each on one H100.", "HSE06 search for a lower electronic state in our DFT code, 5 runs (108 atoms): 67 to 119 s each on one H100.", "r²SCAN+rVV10 search for a lower electronic state in our DFT code, 4 runs (108 atoms): 1,018 to 1,234 s each on 16 vCPUs (AMD EPYC 9755).", "screened hybrid single point in our DFT code (108 atoms): 35 s on one H200.", "screened hybrid single point with a search for a lower electronic state in our DFT code, 4 runs (108 atoms): 183 to 266 s each on one H100.", "rev-vdW-DF2 single point in our DFT code (108 atoms): 38 s on 16 vCPUs (AMD EPYC).", "rev-vdW-DF2 relaxation with a search for a lower electronic state in our DFT code, 4 runs (108 atoms): 601 to 724 s each on 16 vCPUs (AMD EPYC 9755).", "r²SCAN+rVV10 spin–orbit single point in our DFT code (108 atoms): 21 s on one H100.", "r²SCAN+rVV10 spin–orbit single point with a search for a lower electronic state in our DFT code, 3 runs (108 atoms): 65 to 96 s each on one H100."]}